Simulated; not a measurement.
{"material": "amorphous Si₅₂Al₃₅Y₁₃ oxynitride with 15% N", "family": "silicate glasses and oxynitrides", "design": {"base": "Si", "second": "Y", "second_percent": 13, "third": "Al", "third_percent": 35, "fourth": null, "fourth_percent": 0, "nitrogen": 15}, "nominal_atomic_percent": {"Al": 13.27, "N": 9.31, "O": 52.77, "Si": 19.72, "Y": 4.93}, "method": "One cell of this glass, which learned potentials quenched from the melt and DFT then relaxed. One cell's values scatter about the glass's. Springs kept the hot anions from pairing. So fast a quench leaves more disorder than a real glass has, and the composition may really crystallise or unmix. VASP then calculated the cells in r²SCAN+rVV10 at one k-point, without spin. A cell counts as relaxed if no force is over 0.15 eV/Å. A learned potential proposes how the ions follow a strain or a field, and directions in which it slides are pinned. That can leave one cell's modulus a fifth too high. The moduli are Voigt's averages, an upper bound. Neighbours are counted within 1.32 times the cation's usual distance to its three nearest anions, and their means are over the cations. The mean bond length averages each kind of bond's median. The formation energy is from the elements' crystals and molecules, whose runs had their own cutoff and k-meshes, with no correction. The electrons' responses are plain r²SCAN's. The spectrum is of independent electrons on a finer mesh, with the empty bands raised by HSE06's shift. Tauc's line is fitted where α is 30,000 to 200,000 per cm, and no gap is given where it ends well below the cells' lowest transitions. The index is at 633 nm, from ε∞ in a finite field, with that spectrum's dispersion.", "check_against_measurements": {"summary": "Against measurements on dense films and bulk glasses of oxides and oxynitrides, this method's mean error, and its root-mean-square error in a change, were: density 1% low and 5% (45 cases); Young's modulus 18% low and 21% (29 cases); index 1% high and 3% (34 cases); dielectric constant κ 3% low and 37% (76 cases); Tauc gap 13% low and 23% (31 cases, and 1 with no value). Over amorphous materials of all sorts, they were 1% high and 2% for 50 bond lengths, and 1% high and 13% for 53 coordination numbers. No formation energy or thermal conductivity was compared.", "properties": {"density": {"bar": "met", "least_change_taken_as_resolved": "12%"}, "Young's modulus": {"bar": "missed, with an error in a change of 21% (23% among films), against a bar of 11% and 64% for predicting no change", "least_change_taken_as_resolved": "26%"}, "refractive index": {"bar": "missed, with an error in a change of 4.1% among films, against a bar of 3.5% and 19% for predicting no change", "least_change_taken_as_resolved": "7%"}, "dielectric constant κ": {"bar": "missed, with an error in a change of 37% (45% among films), against a bar of 15% and 90% for predicting no change", "least_change_taken_as_resolved": "57%"}, "Tauc gap": {"bar": "missed, with an error in a change of 23%, against a bar of 9% and 39% for predicting no change", "least_change_taken_as_resolved": "26%"}, "mean bond length": {"bar": "missed, with an error in a change of 2.7% among films, against a bar of 2% and 22% for predicting no change", "least_change_taken_as_resolved": "4%"}, "mean coordination number": {"bar": "missed, with an error in a change of 13% (15% among films), against a bar of 10% and 69% for predicting no change", "least_change_taken_as_resolved": "17%"}}}, "atoms_in_the_cell": {"Al": 13, "N": 10, "O": 52, "Si": 20, "Y": 5}, "density_g_per_cm3": 3.093, "youngs_modulus_gpa": 111.927, "mean_coordination": 4.605, "mean_bond_length_angstrom": 1.851, "formation_energy_ev_per_atom": -2.81, "bulk_modulus_gpa": 75.422, "shear_modulus_gpa": 44.676, "failures": [], "structure_from_the_learned_potential": {"cubic_cell_side_angstrom": 10.814, "positions_angstrom": {"Al": [[0.82, 9.381, 1.752], [3.649, 5.091, 2.324], [5.79, 6.551, 7.012], [7.045, 10.626, 4.507], [6.914, 2.364, 6.383], [6.344, 10.046, 7.703], [5.686, 6.008, 10.295], [0.267, 5.335, 8.381], [2.72, 10.514, 3.435], [4.259, 3.974, 5.22], [1.159, 1.976, 0.849], [4.13, 3.453, 10.814], [0.965, 0.269, 6.008]], "N": [[3.93, 3.703, 3.43], [10.218, 1.502, 1.85], [2.711, 10.736, 5.308], [1.529, 0.091, 0.608], [4.917, 6.13, 8.587], [10.449, 1.278, 4.931], [6.949, 0.976, 7.633], [9.323, 7.8, 6.663], [7.138, 4.843, 10.173], [2.256, 6.43, 5.042]], "O": [[0.514, 2.052, 9.998], [3.726, 0.929, 2.735], [8.161, 3.461, 1.413], [4.209, 8.276, 5.415], [7.12, 5.467, 7.324], [9.744, 9.673, 8.845], [2.674, 3.845, 6.025], [4.165, 9.744, 0.305], [8.27, 7.672, 2.189], [5.683, 2.744, 0.302], [4.664, 10.363, 7.083], [9.314, 5.327, 8.395], [8.505, 3.294, 5.955], [7.557, 3.275, 8.154], [2.056, 5.629, 1.642], [1.542, 2.215, 3.126], [0.167, 3.758, 1.309], [3.463, 1.054, 9.554], [8.023, 1.943, 10.233], [2.185, 5.699, 7.758], [10.158, 6.085, 1.378], [9.697, 6.299, 4.028], [7.495, 9.789, 5.991], [2.598, 8.978, 2.619], [9.395, 3.338, 3.601], [5.545, 7.639, 0.2], [0.513, 3.654, 7.899], [2.323, 9.453, 9.248], [0.433, 9.476, 6.553], [0.503, 7.615, 8.53], [8.12, 10.072, 3.307], [5.32, 10.416, 4.506], [7.137, 7.024, 5.363], [1.222, 8.172, 0.41], [2.791, 6.883, 9.847], [6.904, 9.683, 1.061], [1.317, 1.234, 7.488], [4.172, 6.614, 3.125], [6.207, 9.865, 9.424], [9.615, 1.539, 8.267], [6.547, 8.179, 7.475], [3.39, 4.04, 9.351], [2.846, 2.824, 1.097], [7.568, 1.503, 4.78], [0.255, 5.586, 6.361], [4.77, 5.734, 5.597], [0.718, 5.334, 10.09], [0.052, 8.123, 2.879], [9.654, 9.623, 1.19], [5.231, 2.848, 6.159], [0.883, 10.522, 3.257], [4.525, 5.165, 0.717]], "Si": [[4.204, 9.932, 5.573], [2.861, 10.597, 10.365], [3.381, 5.62, 8.872], [7.182, 3.278, 0.128], [5.762, 9.267, 10.792], [0.32, 2.197, 8.395], [9.071, 2.273, 4.823], [0.647, 5.298, 0.852], [7.728, 8.207, 6.278], [1.863, 5.255, 6.178], [3.147, 2.4, 2.737], [8.016, 1.779, 8.588], [9.605, 3.074, 2.003], [10.292, 8.724, 7.705], [3.839, 6.848, 4.728], [9.694, 7.018, 2.589], [8.225, 9.284, 1.932], [1.625, 8.039, 9.66], [0.236, 1.188, 3.324], [7.817, 4.826, 8.629]], "Y": [[8.85, 5.536, 5.887], [9.942, 0.252, 10.469], [0.395, 7.695, 5.014], [3.611, 1.57, 7.475], [3.406, 7.66, 1.207]]}}, "structure_relaxed_by_dft": {"cubic_cell_side_angstrom": 10.773, "positions_angstrom": {"Al": [[0.804, 9.335, 1.736], [3.634, 5.056, 2.3], [5.769, 6.528, 6.977], [7.01, 10.607, 4.491], [6.898, 2.376, 6.387], [6.311, 10.018, 7.673], [5.665, 5.988, 10.264], [0.276, 5.35, 8.339], [2.697, 10.456, 3.408], [4.25, 3.958, 5.193], [1.137, 1.985, 0.877], [4.101, 3.393, 10.736], [0.975, 0.263, 6.002]], "N": [[3.936, 3.671, 3.408], [10.153, 1.488, 1.859], [2.68, 10.673, 5.268], [1.506, 0.092, 0.624], [4.914, 6.097, 8.554], [10.426, 1.267, 4.936], [6.923, 0.981, 7.617], [9.278, 7.775, 6.619], [7.118, 4.835, 10.151], [2.253, 6.381, 4.976]], "O": [[0.528, 2.066, 9.969], [3.718, 0.894, 2.693], [8.111, 3.458, 1.445], [4.194, 8.243, 5.401], [7.102, 5.452, 7.289], [9.692, 9.62, 8.824], [2.663, 3.806, 5.995], [4.135, 9.708, 0.304], [8.213, 7.643, 2.179], [5.661, 2.716, 0.297], [4.628, 10.35, 7.072], [9.291, 5.337, 8.381], [8.497, 3.284, 5.971], [7.528, 3.27, 8.143], [2.034, 5.613, 1.654], [1.537, 2.182, 3.092], [0.161, 3.734, 1.312], [3.454, 1.087, 9.568], [8.018, 1.942, 10.218], [2.19, 5.685, 7.702], [10.093, 6.054, 1.333], [9.667, 6.256, 3.995], [7.461, 9.772, 5.97], [2.577, 8.914, 2.614], [9.374, 3.338, 3.619], [5.529, 7.614, 0.21], [0.506, 3.663, 7.854], [2.306, 9.428, 9.208], [0.446, 9.435, 6.548], [0.498, 7.559, 8.483], [8.1, 10.048, 3.306], [5.291, 10.389, 4.497], [7.094, 7.003, 5.32], [1.205, 8.132, 0.399], [2.786, 6.85, 9.796], [6.858, 9.675, 1.08], [1.338, 1.241, 7.47], [4.188, 6.579, 3.094], [6.197, 9.828, 9.392], [9.592, 1.531, 8.239], [6.513, 8.155, 7.439], [3.393, 3.971, 9.246], [2.829, 2.819, 1.088], [7.536, 1.517, 4.771], [0.254, 5.584, 6.322], [4.753, 5.704, 5.576], [0.757, 5.296, 10.041], [0.038, 8.08, 2.844], [9.612, 9.581, 1.179], [5.215, 2.851, 6.155], [0.857, 10.457, 3.247], [4.479, 5.126, 0.68]], "Si": [[4.173, 9.905, 5.567], [2.833, 10.566, 10.342], [3.379, 5.583, 8.819], [7.156, 3.274, 0.142], [5.732, 9.243, 10.76], [0.333, 2.208, 8.367], [9.05, 2.264, 4.835], [0.644, 5.27, 0.841], [7.687, 8.185, 6.238], [1.853, 5.224, 6.13], [3.153, 2.371, 2.715], [7.993, 1.774, 8.571], [9.557, 3.061, 2.019], [10.241, 8.68, 7.672], [3.837, 6.82, 4.693], [9.638, 6.975, 2.559], [8.184, 9.257, 1.93], [1.618, 8.003, 9.611], [0.22, 1.165, 3.32], [7.797, 4.827, 8.607]], "Y": [[8.819, 5.519, 5.847], [9.913, 0.255, 10.429], [0.419, 7.684, 4.968], [3.626, 1.646, 7.502], [3.397, 7.614, 1.195]]}}, "run_times": ["melt and quench on the learned potential PET-MAD-S 1.6 (with VASP's single points, to correct its pressure), 6 runs (100 to 103 atoms): 6,381 to 6,758 s each on 4 vCPUs (AMD EPYC).", "r²SCAN+rVV10 relaxation in VASP, 6 runs (100 to 103 atoms): 355 to 1,096 s each on 16 vCPUs (AMD EPYC).", "r²SCAN response to a field in VASP, 4 runs (100 to 103 atoms): 584 to 1,401 s each on 16 vCPUs (AMD EPYC, Intel Xeon).", "r²SCAN+rVV10 force constants in VASP, 4 runs (100 to 103 atoms): 344 to 626 s each on 16 vCPUs (AMD EPYC, Intel Xeon).", "r²SCAN+rVV10 elastic constants in VASP, 6 runs (100 to 103 atoms): 614 to 888 s each on 16 vCPUs (AMD EPYC, Intel Xeon).", "HSE06 levels in VASP, 4 runs (100 to 103 atoms): 163 to 187 s each on 16 vCPUs (AMD EPYC).", "r²SCAN optical spectrum in VASP, 4 runs (100 to 103 atoms): 321 to 835 s each on 16 vCPUs (AMD EPYC, Intel Xeon)."]}